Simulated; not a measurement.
{"material": "amorphous SiO₂/largely crystalline HfO₂ with an oxide layer of 75% Sn and 25% Nb", "family": "dipole layers between amorphous silica and largely crystalline hafnia", "design": {"dopant": "Sn", "codopant": "Nb", "share": 25}, "added_cations_1e14_per_cm2": {"Nb": 1.81, "Sn": 5.44}, "method": "Learned potentials made this structure. NEP89 quenched the two films, and PET-MAD relaxed them, and then, with every mass set to 25 u, melted the middle of the stack at 5000 K, held it at 3200 K for 4.5 ps, cooled it to 1400 K in 9 ps and then to 100 K, and relaxed it. r²SCAN at 500 eV (PAW, Γ point, dipole correction) then relaxed it for up to 12 steps, towards 0.12 eV/Å. Atoms tagged 0 stayed where the potentials put them, and those tagged 2 moved as one body. The undoped stacks' and crystalline oxides' values were calculated beforehand in the DFT code, with the same PAW files. A threshold shift is the vacuum step of a blank, which is the same stack with a layer of HfO₂, less this stack's.", "check_against_measurements": "This method missed its check: for six elements, differences between mean shifts were 0.32 V off, where 0.25 was allowed and predicting no change gives 0.44. That supports a large change's direction, and not its size. The other quantities are unchecked. No measured shift was compared for Nb. No measured shift was compared for Sn.", "limits": "There is no silicon channel, gate metal or fixed charge, and the layer was put at the interface by hand. The potentials have no explicit long-range electrostatics. PET-MAD's energies favour large dipoles more than r²SCAN's do, so it probably exaggerates differences between layers. The slab's free faces can set its gap. The melt's height is fixed by an assumed volume for each oxide, which the added thickness mostly repeats.", "note": "This is one small glass. Its step scatters from glass to glass by 0.6 to 1.2 V, depending on the layer, so only the mean of many is a prediction. A state's shares are as the DFT code divides it among the atoms, and another division would give other shares.", "zero_of_the_shifts": "The blank only adds HfO₂ to HfO₂, which should shift nothing, yet its vacuum step lies 0.26 ± 0.05 V from that of the stack with no layer, for an unknown cause. So the zero of these shifts is unsure by about that much, and those from the blank were mostly more negative than the measured ones. This layer's mean shift is negative from the blank and positive from the stack with no layer, so the calculation doesn't show which way it moves a threshold.", "threshold_shift_of_all_cells_V": {"mean": -0.129, "standard_error": 0.076, "cells": 112, "mean_from_the_stack_with_no_layer": 0.129}, "r2SCAN": {"vacuum_step_hafnia_less_silica_eV": -1.204, "slab_gap_eV": 2.951, "highest_filled_state_shares": {"O": 0.95, "Si": 0.0, "Hf": 0.05, "Nb": 0.0, "Sn": 0.0}, "lowest_empty_state_shares": {"O": 0.57, "Si": 0.02, "Hf": 0.06, "Nb": 0.03, "Sn": 0.32}, "threshold_shift_V": 0.198, "largest_force_left_eV_per_angstrom": 0.075, "dopants": {"Nb": {"effective_coordination_number": 4.0, "oxygen_bond_angstrom": 1.856, "share_of_its_oxygens_on_Si": 0.25, "share_of_its_oxygens_on_Hf": 0.38}, "Sn": {"effective_coordination_number": 5.12, "oxygen_bond_angstrom": 2.031, "share_of_its_oxygens_on_Si": 0.27, "share_of_its_oxygens_on_Hf": 0.65}}, "Si_O_Si_bridges": 42, "oxygens_on_one_Si": 12, "O_O_bonds": 0}, "structure_from_the_learned_potentials": {"cell_angstrom": [10.5, 10.5, 29.0], "elements": "O Si O Si O O O O O O Si O Si O O O O Si O Si O O O Si O O Si O O O O Si Si Si O O Si O Si O O O O O O O Si Si Si O Si O Si Si O Si O O O O Si O Si Si O O O O O O Si O O Hf O O Hf Hf Hf Hf O Hf O O Hf O Hf Hf Hf Hf O Hf O O O Hf O O Hf Hf O O O O O O O O O O O Hf Hf O O O O O Hf O Hf Hf O Hf Hf O O O Hf O O O O O O O Hf O O O O O O O O O Nb O O O Sn O O Nb O O O Sn Sn O O O O Sn O Sn O Sn O", "tags": "0111001110100100101001000110011000001110001100011101000001111011111110112112122221121222211112211221122221221212112122212112111222211211111212111111111111111111111111111", "positions_angstrom": [[3.092, 1.121, 7.391], [0.939, 9.104, 10.347], [5.514, 6.053, 9.286], [6.384, 8.991, 10.894], [2.183, 6.984, 5.6], [3.866, 6.94, 7.64], [1.686, 2.351, 9.248], [0.15, 7.676, 10.046], [1.844, 2.316, 14.13], [9.058, 6.115, 8.309], [3.497, 9.433, 12.015], [5.565, 9.463, 7.233], [1.804, 0.98, 8.356], [0.641, 4.973, 9.365], [3.583, 2.873, 5.577], [0.832, 9.074, 6.238], [2.877, 4.377, 16.443], [8.568, 6.41, 6.799], [1.655, 10.093, 9.228], [7.041, 9.083, 7.794], [3.903, 4.361, 7.874], [10.256, 9.948, 11.076], [1.005, 6.893, 7.911], [4.42, 4.039, 6.36], [9.868, 6.897, 5.909], [6.348, 7.485, 11.436], [7.35, 4.22, 11.628], [9.535, 0.22, 5.23], [8.294, 2.97, 7.859], [7.432, 4.35, 20.123], [4.875, 9.524, 11.114], [8.001, 0.454, 5.763], [0.483, 0.132, 5.965], [3.167, 1.306, 5.786], [6.786, 10.088, 5.025], [8.024, 4.979, 6.176], [1.527, 4.112, 17.23], [7.921, 5.501, 10.717], [8.841, 0.219, 11.205], [7.524, 7.674, 7.04], [7.779, 2.079, 5.584], [0.487, 0.898, 7.412], [6.911, 8.928, 9.366], [3.902, 3.456, 12.175], [7.997, 10.326, 7.292], [5.934, 3.531, 6.566], [3.774, 6.914, 5.996], [8.436, 2.507, 9.459], [0.822, 3.512, 10.016], [3.682, 8.51, 13.343], [7.532, 3.424, 6.508], [5.613, 3.892, 15.459], [3.947, 5.738, 8.747], [5.308, 9.598, 5.636], [4.627, 8.132, 5.284], [0.841, 7.464, 6.387], [4.285, 0.281, 5.218], [9.815, 2.998, 10.123], [7.309, 3.0, 10.543], [2.215, 8.734, 11.276], [1.122, 1.963, 15.496], [4.343, 5.45, 5.532], [10.495, 6.397, 9.031], [6.356, 6.081, 10.663], [8.482, 0.903, 9.767], [5.852, 4.919, 11.701], [1.52, 3.856, 11.43], [3.222, 5.412, 10.173], [7.892, 4.008, 13.136], [1.712, 0.873, 5.153], [2.938, 4.649, 11.63], [7.557, 9.813, 11.648], [3.737, 3.092, 21.968], [4.022, 8.866, 17.375], [5.596, 8.535, 16.176], [8.938, 8.338, 23.923], [3.917, 6.582, 19.881], [10.234, 3.087, 23.551], [2.323, 8.339, 22.45], [4.986, 3.087, 23.553], [6.458, 10.087, 22.161], [8.713, 8.516, 18.853], [0.76, 5.428, 17.782], [8.987, 6.586, 21.965], [0.952, 9.96, 19.901], [8.937, 1.34, 23.923], [10.234, 6.586, 23.551], [10.236, 10.086, 23.552], [7.571, 1.337, 22.447], [7.48, 4.622, 15.026], [2.166, 8.134, 20.328], [5.817, 3.11, 19.765], [7.662, 9.836, 14.608], [8.986, 10.086, 21.966], [3.688, 8.34, 23.926], [8.323, 4.746, 18.412], [9.986, 10.241, 18.154], [3.688, 4.844, 23.927], [2.322, 4.84, 22.451], [3.203, 1.448, 18.474], [4.678, 0.388, 17.345], [0.878, 4.837, 23.973], [3.688, 1.34, 23.925], [8.938, 4.839, 23.924], [1.209, 6.589, 22.162], [9.048, 6.504, 18.913], [8.988, 3.088, 21.965], [6.131, 8.336, 23.971], [0.491, 7.933, 17.875], [6.46, 3.087, 22.162], [7.005, 2.474, 18.034], [4.986, 10.086, 23.552], [0.887, 9.636, 16.589], [7.335, 8.514, 20.333], [6.13, 1.337, 23.974], [7.243, 1.383, 20.375], [1.209, 3.088, 22.164], [1.209, 10.089, 22.163], [7.572, 4.837, 22.447], [2.073, 1.308, 20.283], [2.321, 1.339, 22.451], [0.574, 6.558, 19.79], [10.098, 1.115, 20.189], [7.571, 8.338, 22.448], [5.995, 10.082, 19.976], [10.165, 8.449, 20.263], [6.674, 5.253, 17.31], [3.737, 10.088, 21.967], [4.985, 6.586, 23.551], [6.458, 6.587, 22.16], [3.738, 6.59, 21.967], [4.936, 1.317, 14.687], [4.729, 8.663, 19.348], [0.88, 8.338, 23.975], [4.921, 4.91, 19.761], [4.743, 1.298, 19.848], [0.447, 2.951, 20.076], [2.309, 5.437, 20.175], [2.344, 9.983, 18.37], [0.88, 1.337, 23.975], [9.042, 5.2, 16.193], [6.13, 4.836, 23.973], [2.586, 8.663, 15.974], [10.398, 0.843, 15.287], [7.687, 2.322, 15.424], [1.819, 3.103, 18.517], [2.955, 6.967, 14.276], [2.874, 5.839, 12.738], [1.346, 6.356, 14.989], [3.127, 0.459, 12.328], [3.625, 1.988, 13.408], [10.248, 8.536, 15.414], [4.334, 6.307, 15.21], [7.224, 8.216, 15.446], [9.521, 3.023, 18.526], [4.585, 3.028, 17.878], [7.246, 6.581, 14.542], [5.748, 2.006, 16.387], [4.675, 5.075, 16.892], [8.242, 7.898, 16.924], [7.365, 10.16, 18.425], [9.018, 1.259, 12.458], [3.927, 6.753, 17.841], [10.389, 6.717, 16.324], [10.35, 4.782, 20.336], [8.567, 1.272, 18.806], [0.556, 3.302, 16.194], [8.637, 1.0, 14.331], [1.991, 1.105, 16.564]]}, "structure_after_r2SCAN": {"cell_angstrom": [10.5, 10.5, 29.0], "elements": "O Si O Si O O O O O O Si O Si O O O O Si O Si O O O Si O O Si O O O O Si Si Si O O Si O Si O O O O O O O Si Si Si O Si O Si Si O Si O O O O Si O Si Si O O O O O O Si O O Hf O O Hf Hf Hf Hf O Hf O O Hf O Hf Hf Hf Hf O Hf O O O Hf O O Hf Hf O O O O O O O O O O O Hf Hf O O O O O Hf O Hf Hf O Hf Hf O O O Hf O O O O O O O Hf O O O O O O O O O Nb O O O Sn O O Nb O O O Sn Sn O O O O Sn O Sn O Sn O", "tags": "0111001110100100101001000110011000001110001100011101000001111011111110112112122221121222211112211221122221221212112122212112111222211211111212111111111111111111111111111", "positions_angstrom": [[3.092, 1.121, 7.391], [0.893, 9.087, 10.301], [5.476, 6.059, 9.338], [6.321, 9.018, 10.848], [2.183, 6.984, 5.6], [3.866, 6.94, 7.64], [1.678, 2.343, 9.247], [0.112, 7.651, 10.034], [1.859, 2.42, 13.91], [9.058, 6.115, 8.309], [3.457, 9.422, 11.898], [5.565, 9.463, 7.233], [1.804, 0.98, 8.356], [0.599, 4.927, 9.303], [3.583, 2.873, 5.577], [0.832, 9.074, 6.238], [2.793, 4.401, 16.219], [8.568, 6.41, 6.799], [1.643, 10.083, 9.211], [7.041, 9.083, 7.794], [3.903, 4.361, 7.874], [10.182, 9.929, 10.984], [1.005, 6.893, 7.911], [4.42, 4.039, 6.36], [9.868, 6.897, 5.909], [6.238, 7.54, 11.469], [7.338, 4.241, 11.579], [9.535, 0.22, 5.23], [8.294, 2.97, 7.859], [7.326, 4.38, 19.836], [4.81, 9.582, 10.964], [8.001, 0.454, 5.763], [0.483, 0.132, 5.965], [3.167, 1.306, 5.786], [6.786, 10.088, 5.025], [8.024, 4.979, 6.176], [1.429, 4.138, 16.972], [7.871, 5.568, 10.719], [8.78, 0.215, 11.115], [7.524, 7.674, 7.04], [7.779, 2.079, 5.584], [0.487, 0.898, 7.412], [6.925, 8.878, 9.357], [3.888, 3.386, 11.88], [7.997, 10.326, 7.292], [5.934, 3.531, 6.566], [3.774, 6.914, 5.996], [8.4, 2.504, 9.433], [0.779, 3.488, 9.993], [3.742, 8.485, 13.185], [7.532, 3.424, 6.508], [5.499, 3.879, 15.234], [3.947, 5.738, 8.747], [5.308, 9.598, 5.636], [4.627, 8.132, 5.284], [0.841, 7.464, 6.387], [4.285, 0.281, 5.218], [9.784, 2.95, 10.112], [7.259, 3.054, 10.465], [2.157, 8.69, 11.23], [1.084, 2.007, 15.228], [4.343, 5.45, 5.532], [10.491, 6.375, 9.018], [6.304, 6.125, 10.722], [8.388, 0.899, 9.695], [5.847, 4.942, 11.76], [1.447, 3.875, 11.406], [3.13, 5.436, 10.105], [7.923, 3.956, 13.048], [1.712, 0.873, 5.153], [2.893, 4.626, 11.525], [7.479, 9.855, 11.609], [3.686, 3.09, 21.646], [3.946, 8.875, 17.079], [5.538, 8.534, 15.919], [8.886, 8.336, 23.601], [3.818, 6.604, 19.563], [10.183, 3.085, 23.229], [2.272, 8.338, 22.128], [4.935, 3.086, 23.231], [6.407, 10.086, 21.839], [8.646, 8.54, 18.538], [0.652, 5.449, 17.521], [8.935, 6.585, 21.643], [0.882, 9.965, 19.59], [8.886, 1.338, 23.601], [10.183, 6.585, 23.229], [10.184, 10.085, 23.23], [7.52, 1.336, 22.125], [7.358, 4.699, 14.862], [2.099, 8.125, 20.008], [5.727, 3.106, 19.485], [7.61, 9.932, 14.469], [8.935, 10.084, 21.644], [3.637, 8.338, 23.604], [8.29, 4.772, 18.166], [9.909, 10.263, 17.823], [3.637, 4.842, 23.605], [2.271, 4.839, 22.129], [3.112, 1.458, 18.176], [4.601, 0.386, 17.049], [0.827, 4.836, 23.651], [3.637, 1.339, 23.604], [8.886, 4.837, 23.602], [1.158, 6.588, 21.84], [8.958, 6.543, 18.654], [8.937, 3.086, 21.643], [6.08, 8.335, 23.649], [0.394, 7.963, 17.571], [6.408, 3.085, 21.84], [6.891, 2.483, 17.792], [4.934, 10.085, 23.23], [0.816, 9.656, 16.266], [7.261, 8.523, 20.013], [6.079, 1.335, 23.652], [7.186, 1.377, 20.067], [1.157, 3.086, 21.842], [1.158, 10.088, 21.841], [7.521, 4.836, 22.126], [1.998, 1.305, 19.977], [2.27, 1.337, 22.129], [0.473, 6.565, 19.517], [10.012, 1.108, 19.873], [7.52, 8.336, 22.126], [5.924, 10.087, 19.673], [10.091, 8.475, 19.957], [6.625, 5.245, 17.016], [3.686, 10.087, 21.645], [4.934, 6.585, 23.229], [6.407, 6.585, 21.838], [3.686, 6.589, 21.645], [4.981, 1.3, 14.378], [4.659, 8.674, 19.047], [0.828, 8.336, 23.653], [4.824, 4.929, 19.315], [4.674, 1.291, 19.552], [0.349, 2.945, 19.797], [2.227, 5.432, 19.876], [2.26, 9.978, 18.055], [0.828, 1.335, 23.653], [8.965, 5.225, 15.971], [6.079, 4.835, 23.651], [2.518, 8.665, 15.664], [10.372, 0.882, 14.998], [7.626, 2.34, 15.298], [1.71, 3.104, 18.239], [2.932, 6.978, 14.121], [2.894, 5.784, 12.644], [1.299, 6.344, 14.775], [3.007, 0.423, 12.222], [3.611, 1.985, 13.188], [10.191, 8.55, 15.093], [4.306, 6.301, 15.034], [7.16, 8.254, 15.168], [9.426, 3.025, 18.241], [4.475, 2.999, 17.601], [7.198, 6.615, 14.271], [5.671, 2.001, 16.128], [4.591, 5.051, 16.715], [8.196, 7.891, 16.621], [7.284, 10.168, 18.097], [8.989, 1.312, 12.299], [3.803, 6.787, 17.544], [10.313, 6.742, 16.028], [10.226, 4.779, 20.0], [8.484, 1.276, 18.48], [0.472, 3.321, 15.93], [8.564, 1.092, 14.15], [1.957, 1.128, 16.273]]}, "run_times": ["melt and quench of 2 cells with the learned potential PET-MAD, 64 runs (169 atoms): 3,264 to 5,570 s each on 4 vCPUs (AMD EPYC, Intel Xeon).", "r²SCAN relaxation, 126 runs (169 atoms): 157 to 1,310 s each on 16 vCPUs (AMD EPYC, Intel Xeon).", "HSE06 single point, 3 runs (169 atoms): 434 to 859 s each on 16 vCPUs (AMD EPYC, Intel Xeon)."]}